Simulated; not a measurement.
{"formula": "Cu2Ga2TeSe3", "space_group": "C2", "property": "Seebeck coefficient against doping and temperature", "of": {"carriers": "holes"}, "method": {"name": "Boltzmann equation at a constant relaxation time, on r²SCAN's bands with spin–orbit coupling", "program": "The DFT code and BoltzTraP2 26.3.1", "known_error": "In our tests on 18 doped crystals with gaps under 1 eV in r²SCAN, it missed 76 measured coefficients by 24 μV/K in the median, and nine in ten by under 100."}, "notes": ["BoltzTraP2 interpolated the bands from 346 k-points that symmetry leaves distinct, and misses further points near the edges by about 3 meV.", "The undoped values hang on the gap, and the coefficient above all on the assumption that electrons and holes have the same relaxation time. At 300 and 600 K they hold only for a perfect crystal, since a real one's defects can outnumber so few carriers. At 300 K the coefficient can be tens of μV/K off, since the sums count no state over 18 kT from the Fermi level.", "Each mass is that of one parabolic band with as many holes and the same conductivity or Seebeck coefficient. Those are of the holes alone, and count the undoped crystal's own among them.", "The values without an axis are for grains of all orientations side by side. In so low a symmetry the axes are the conductivity's principal ones, which are found anew at each doping and temperature.", "While one sign of carrier conducts, the coefficient depends on how the relaxation time changes with energy, and not on its length. The second set of values has scattering in proportion to the density of states, which in doped crystals missed measurements by more, nearly always falling short, and sometimes had the wrong sign.", "Doping only moves the Fermi level in the static crystal's bands, which is crude at 10²¹ per cm³. Phonon drag and polarons are left out, and whether the crystal can be so doped or so heated isn't calculated.", "The remaining notes are on the crystal's structure and ground state.", "r²SCAN puts Cu's and Ag's filled d levels too high, so such a compound's gap is typically 0.6 to 1.1 eV too narrow, and can close."], "caution": "Some of these results are doubtful; see the notes after them.", "values": {"net_doping_per_cm3": [1e+18, 1e+19, 1e+20, 1e+21], "seebeck_coefficient_microvolt_per_K": {"300 K": [458, 274, 133, 59], "600 K": [557, 412, 234, 110], "900 K": [-84, 438, 304, 148]}, "seebeck_coefficient_with_scattering_by_density_of_states_microvolt_per_K": {"300 K": [329, 153, 59, 17], "600 K": [-153, 269, 124, 35], "900 K": [-305, -231, 161, 59]}, "seebeck_coefficient_by_axis_microvolt_per_K": {"best conducting": {"300 K": [431, 251, 128, 58], "600 K": [548, 398, 225, 110], "900 K": [-87, 431, 296, 149]}, "second": {"300 K": [478, 290, 134, 59], "600 K": [560, 414, 233, 110], "900 K": [-88, 438, 304, 149]}, "third": {"300 K": [480, 292, 140, 60], "600 K": [566, 426, 245, 109], "900 K": [-77, 446, 313, 146]}}, "conductivity_over_relaxation_time_1e18_per_ohm_m_s": {"300 K": [0.045, 0.43, 3.7, 30], "600 K": [0.038, 0.36, 3.4, 29], "900 K": [0.16, 0.33, 3.1, 27]}, "conductivity_over_relaxation_time_by_axis_1e18_per_ohm_m_s": {"best conducting": {"300 K": [0.06, 0.54, 4.1, 31], "600 K": [0.043, 0.4, 3.7, 30], "900 K": [0.17, 0.36, 3.2, 28]}, "second": {"300 K": [0.041, 0.4, 3.8, 29], "600 K": [0.037, 0.36, 3.4, 28], "900 K": [0.16, 0.33, 3.0, 26]}, "third": {"300 K": [0.035, 0.35, 3.3, 29], "600 K": [0.034, 0.32, 3.1, 28], "900 K": [0.15, 0.32, 2.9, 26]}}, "undoped_seebeck_coefficient_microvolt_per_K": {"300 K": -657, "600 K": -332, "900 K": -217}, "undoped_seebeck_coefficient_with_scattering_by_density_of_states_microvolt_per_K": {"300 K": -860, "600 K": -419, "900 K": -267}, "undoped_seebeck_coefficient_by_axis_microvolt_per_K": {"best conducting": {"300 K": -613, "600 K": -332, "900 K": -219}, "second": {"300 K": -683, "600 K": -335, "900 K": -219}, "third": {"300 K": -682, "600 K": -329, "900 K": -212}}, "undoped_conductivity_over_relaxation_time_1e18_per_ohm_m_s": {"300 K": 4.7e-05, "600 K": 0.022, "900 K": 0.22}, "undoped_conductivity_over_relaxation_time_by_axis_1e18_per_ohm_m_s": {"best conducting": {"300 K": 5.1e-05, "600 K": 0.023, "900 K": 0.23}, "second": {"300 K": 4.7e-05, "600 K": 0.022, "900 K": 0.22}, "third": {"300 K": 4.4e-05, "600 K": 0.021, "900 K": 0.21}}, "undoped_carriers_of_each_sign_per_cm3": {"300 K": 130000000000000.0, "600 K": 7.3e+16, "900 K": 8.8e+17}, "fermi_level_below_the_valence_band_top_eV": {"300 K": [-0.06, 0.0, 0.09, 0.27], "600 K": [-0.21, -0.09, 0.05, 0.25], "900 K": [-0.35, -0.21, -0.02, 0.22]}, "conductivity_mass_in_electron_masses": {"300 K": [0.62, 0.65, 0.75, 0.95], "600 K": [0.78, 0.78, 0.82, 0.98], "900 K": [0.89, 0.9, 0.92, 1.1]}, "seebeck_mass_in_electron_masses": {"300 K": [0.76, 0.83, 1.1, 2.0], "600 K": [1.2, 1.2, 1.4, 2.0], "900 K": [1.6, 1.6, 1.6, 2.0]}, "highest_power_factor_over_relaxation_time_1e10_W_per_m_K2_s": {"300 K": 10, "600 K": 35, "900 K": 58}, "doping_at_that_power_factor_per_cm3": {"300 K": 1e+21, "600 K": 1e+21, "900 K": 1e+21}, "seebeck_coefficient_at_that_power_factor_microvolt_per_K": {"300 K": 59, "600 K": 110, "900 K": 148}, "with_a_coefficient_of_at_least_100_microvolt_per_K": {"highest_power_factor_over_relaxation_time_1e10_W_per_m_K2_s": {"300 K": 7.4}, "doping_at_that_power_factor_per_cm3": {"300 K": 2e+20}, "seebeck_coefficient_at_that_power_factor_microvolt_per_K": {"300 K": 100}}, "gap_of_these_bands_eV": 0.51}, "structure": {"cell": {"a": 12.648, "b": 5.708, "c": 5.725, "beta": 116.41}, "sites": [["Cu", "4c", 0.1316, 0, 0.8688], ["Ga", "4c", 0.1282, 0.5232, 0.388], ["Te", "2a", 0, 0.2506, 0], ["Se", "2b", 0, 0.7701, 0.5], ["Se", "4c", 0.2498, 0.2641, 0.7513]], "relaxed_in": "r²SCAN", "starting_structure": "a calculated one from the Open Quantum Materials Database"}, "ground_state": {"method": "r²SCAN", "program": "dft", "energy_above_hull_meV_per_atom": 14, "magnetic_order": "none"}, "notes_on_the_results": {"notes": ["The undoped crystal's own electrons and holes change the coefficient by 10 μV/K or more up to 10¹⁸ per cm³ at 600 K and up to 10¹⁹ at 900 K, and the second set's often at heavier doping and lower temperature too. Those values, of which some even have their sign reversed, hang on the gap, and on giving electrons and holes the same relaxation time. r²SCAN usually makes a gap too narrow. HSE06 gives these bands a gap of 1.22 eV.", "The bands have a gap of 0.51 eV, against a gap of 0.57 eV without spin–orbit coupling.", "Within 0.3 eV of their top, the valence bands have maxima at Γ (one valley), at Γ (one valley, with one spin, 0.06 eV lower) and at Γ (one valley, 0.29 eV lower). Where the coupling parts the spins, a valley that is named for a point may lie beside it.", "The highest power factor is sought among the dopings of 10¹⁷ to 10²¹ per cm³ that give the coefficient the carriers' own sign, and leave the Fermi level within 0.5 eV of the gap. At 300, 600 and 900 K it is still rising at one of those limits. At 300 K its coefficient is under 100 μV/K in size, so the carriers' own conduction of heat would leave a poor thermoelectric."]}, "run_times": {"this_property": ["r²SCAN+SOC single point with band energies, 4 runs (8 atoms, 96 k-points): from 23 s (bands at 58 k-points) to 62 s (bands at 133 k-points) on 16 vCPUs (AMD EPYC), summing to 3.1 min.", "BoltzTraP2, band interpolation and Boltzmann transport (8 atoms, 12 bands, 346 irreducible k-points): 25 s on 4 vCPUs (Intel Xeon).", "BoltzTraP2, band interpolation and search for valleys (8 atoms, 12 bands, 346 irreducible k-points): 21 s on 4 vCPUs (Intel Xeon).", "Together these used 53 vCPU-minutes."]}}